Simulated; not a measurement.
{"formula": "MnRu6Si5", "space_group": "Cmmm", "property": "orbital make-up of the electronic states", "method": {"name": "r²SCAN, with Löwdin's projections of the states", "program": "our DFT code", "known_error": "In our tests on 61 crystals, our DFT code and VASP agreed within 0.05 eV on a centre and 1 point on a share nine times in ten, but another choice of orbitals often changes a share by 10 to 60% of itself, and typically moves a centre by 0.1 eV, or by 0.3 for an early metal's d and 0.7 for a metal's p."}, "notes": ["Our DFT code projects the states on free atoms' orbitals, made orthogonal by Löwdin's method, and our own script averages over energy, so counts and shares are approximate.", "A shell's centre is the mean energy of the middle 80% of its filled states, over all its element's atoms, and its marks are the means around their 10% and 90% points. Its count includes its share of the bonds, so a formally empty shell has one too.", "Energies are from the Fermi level, and states are counted down to −12 eV, or −17 for Si 3p. A shell may have gaps between its marks, so its centre is a mean and needn't be a level. Weight in a distant band can pull a mark far out, and the centre too.", "Densities of states are of both spins, and are converged to about 5%, except beside narrow peaks and in dips. Those at the Fermi level are averaged over about 0.1 eV, so beside a steep edge they take in its tail.", "The rest of the states lies in shells that aren't named, such as most elements' outer s, or in no orbital, as between the atoms. Most metals' empty p shells aren't projected on, so their neighbours' counts and shares take in part of that weight.", "The remaining notes are on the crystal's structure and ground state.", "r²SCAN can give a metal moments that are too large, or that the real one lacks, and can choose the wrong order."], "values": {"filled_shells": {"Mn 3d": {"electrons_per_atom": 5.6, "centre_eV": -3.05, "lower_mark_eV": -5.3, "upper_mark_eV": -1.1}, "Ru 4d": {"electrons_per_atom": 7.6, "centre_eV": -3.28, "lower_mark_eV": -6.7, "upper_mark_eV": -1.2}, "Si 3p": {"electrons_per_atom": 2.6, "centre_eV": -5.24, "lower_mark_eV": -8.6, "upper_mark_eV": -2.0}}, "states_at_the_fermi_level_per_eV_per_atom": 0.24, "mean_states_per_eV_per_atom_in_ranges_from_the_fermi_level": {"−1.5 to 0 eV": 0.5, "−0.3 to 0 eV": 0.26, "0 to 0.3 eV": 0.23, "0 to 1.5 eV": 0.39}, "shares_at_the_fermi_level_percent": {"Ru 4d": 55, "Mn 3d": 16, "Si 3p": 13, "the rest": 15}, "states_at_the_fermi_level_per_eV_per_atom_of_its_element": {"Mn 3d": 0.48, "Ru 4d": 0.26, "Si 3p": 0.077}}, "structure": {"cell": {"a": 4.127, "b": 12.423, "c": 5.845}, "sites": [["Mn", "2a", 0, 0, 0], ["Ru", "4l", 0, 0.5, 0.2602], ["Ru", "8n", 0, 0.17, 0.2533], ["Si", "2d", 0, 0, 0.5], ["Si", "4i", 0, 0.3377, 0], ["Si", "4j", 0, 0.3323, 0.5]], "relaxed_in": "r²SCAN", "starting_structure": "a calculated one from the Alexandria database"}, "ground_state": {"method": "r²SCAN", "program": "our DFT code", "energy_above_hull_meV_per_atom": 5, "magnetic_order": "antiferromagnetic"}, "notes_on_the_results": {"notes": ["Within 1.5 eV of the Fermi level the density of states, per eV and atom and averaged over about 0.1 eV, is highest (1.06) at the upper end of that range. Within 1.5 eV of the Fermi level it is lowest (0.16) at +0.80 eV."]}, "run_times": {"this_property": ["Our DFT code, r²SCAN single point with density of states (24 atoms, 9×9×9 k-mesh, 17×17×17 k-mesh for the density of states, spin-polarised): 5.1 min on 16 vCPUs (AMD EPYC)."]}}